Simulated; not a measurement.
{"material": "Cmcm NbB(111) on Fd-3m LaRh₂(110)", "family": "joints between two conductors", "design": {"substrate": "LaRh2", "film": "NbB", "fit": 1}, "method": "One abrupt interface between two stoichiometric slabs in vacuum, at 0 K, with the film strained to the substrate. Indices are on the axes of each space group's standard setting. Each crystal was relaxed beforehand in r²SCAN+rVV10 in VASP. The learned potential PET-MAD ranked its faces and endings, and with D3 chose the arrangement, and but for magnetic metals and some other magnets set the film's thinning and inner displacements and each slab's far face, which DFT holds as they are. r²SCAN+rVV10 in our DFT code (PAW, 480 eV, dipole correction) relaxed up to 6 Å on each side of the interface, and the same atoms of each slab alone, for up to three pairs of endings. The values are those of the pair with the highest work of separation less the cost of its two cuts, which is the potential's less what the bare slabs gain in DFT.", "check_against_measurements": {"summary": "The works were compared with published values for 30 pairs. The 6 pairs of solid elements, whose values rest on estimated surface energies, were 0.27 J/m² off (root mean square), but the 24 of a metal on a carbide, nitride or boride, mostly measured as liquid drops and then raised by 28% (the median by which the solid metals' calculated surface energies exceed their liquids' measured surface tensions), were 1.3 J/m² too high on average, and their differences hardly beat predicting none (1.15 against 1.26 J/m²). The work functions of 41 faces, nearly all of elements, were 0.31 eV off, and 0.11 eV too low on average. Works between other compounds, and the distance, are unchecked. About a fifth of the library was added after this comparison: most of its magnets, ordered alloys and semimetals, every crystal of over 24 atoms, and those with Pr, Nd or a noble gas.", "properties": {"work of separation": {"bar": "missed, with an error in a change of 1.18 J/m², against a bar of 0.45 and 1.44 for predicting no change", "least_change_taken_as_resolved": "1.45 J/m²"}, "contact potential": {"bar": "missed, with an error in a change of 0.41 eV, against a bar of 0.30 and 0.82 for predicting no change", "least_change_taken_as_resolved": "0.45 eV"}}}, "warnings": ["Nothing tests how far the two crystals would react in time, or whether this interface could be grown. Other faces, endings or oxygen contents can give very different values."], "substrate": {"formula": "LaRh2", "space_group": "Fd-3m", "lattice_lengths_A": [7.628, 7.628, 7.628], "face": "(110)", "cells_in_the_ending": 1, "outer_planes_before_relaxing": "Rh₂, La₂Rh₂ at 1.3 Å, Rh₂ at 2.7 Å", "on_the_relaxed_bare_face": "each element's outermost atom lies at a depth of 0.0 Å for Rh and 0.8 Å for La", "bare_work_function_eV": 3.87}, "film": {"formula": "NbB", "space_group": "Cmcm", "lattice_lengths_A": [3.292, 8.725, 3.164], "face": "(111)", "cells_in_the_ending": 1, "outer_planes_before_relaxing": "NbB, NbB at 0.7 Å, NbB at 2.3 Å, NbB at 3.0 Å", "on_the_relaxed_bare_face": "each element's outermost atom lies at a depth of 0.0 Å for B and 0.1 Å for Nb", "note": "The lattice lengths are the unstrained crystal's, and the bare levels the strained film's.", "bare_work_function_eV": 4.26}, "fit": "2 cells of NbB(111) on 1 of LaRh₂(110), with [11-2] along [1-10], in 41.1 Å² and 78 atoms; the film is strained by +4.5% and −4.4% in the plane and +0.1% along its normal", "values": {"work_of_separation_J_per_m2": 4.53, "shortest_distance_across_A": 2.14, "contact_potential_eV": 0.39}, "standard_errors": {}, "definitions": {"work_of_separation_J_per_m2": "The energy to part the interface into two relaxed slabs, with the film still strained.", "shortest_distance_across_A": "The shortest distance between an atom of the substrate and one of the film.", "contact_potential_eV": "The film's work function less the substrate's, on the bare faces that join."}, "search": ["the learned potential PET-MAD, with D3's dispersion, relaxed 32 placings of 3 pairs of endings, and has a work of separation of 4.84 J/m² for this one", "LaRh₂ ends, before relaxing and in one cell of its face, in Rh₂, La₂Rh₂ at 1.3 Å, Rh₂ at 2.7 Å", "NbB ends, before relaxing and in one cell of its face, in NbB, NbB at 0.7 Å, NbB at 2.3 Å, NbB at 3.0 Å"], "other_endings": ["in the same DFT with LaRh₂ ending in La₂Rh₂, Rh₂ at 1.3 Å, La₂Rh₂ at 2.7 Å, which ranks 1.02 J/m² behind: contact potential +1.31 eV and work of separation 3.49 J/m², with a bare work function of 2.94 eV for LaRh₂ and B–Rh nearest across (its joined cell's furthest atom, of Rh, moved 0.55 Å)", "in the same DFT with LaRh₂ ending in Rh, La₂Rh₂ at 1.3 Å, Rh₂ at 2.7 Å (the cut goes through a plane of Rh₂, and leaves it partly filled, with Rh), which ranks 1.13 J/m² behind: contact potential +0.62 eV and work of separation 3.37 J/m², with a bare work function of 3.64 eV for LaRh₂ and B–Rh nearest across (its joined cell's furthest atom, of Rh, moved 0.47 Å)"], "bonding": "shortest distance across 2.14 Å (B–Rh, the film's atom first); contacts within 1.17 times their covalent radii and 0.7 Å of both atoms' shortest: B–Rh 9.7 per nm² at 2.14–2.20 Å, Nb–Rh 12.2 per nm² at 2.69–3.11 Å, B–La 2.4 per nm² at 2.89 Å, Nb–La 4.9 per nm² at 3.16–3.45 Å", "structure": {"cell_A": [[5.394, 0.0, 0.0], [0.0, 7.628, 0.0], [0.0, 0.0, 38.4]], "symbols": "La La Rh Rh Rh Rh La La Rh Rh Rh Rh La La Rh Rh Rh Rh La La Rh Rh Rh Rh La La Rh Rh Rh Rh B Nb Nb B B Nb Nb B B Nb Nb B B Nb Nb B B Nb Nb B B Nb Nb B B Nb Nb B B Nb Nb B B Nb Nb B B Nb Nb B B Nb Nb B B Nb Nb B", "substrate_atoms": 30, "positions_from_the_learned_potential_A": [[5.38, 2.22, 6.61], [2.69, 7.33, 6.64], [4.05, 4.76, 6.84], [1.36, 4.76, 6.84], [2.7, 2.84, 7.98], [0.0, 6.69, 7.98], [2.7, 5.73, 9.45], [0.0, 3.8, 9.45], [1.35, 0.95, 9.28], [4.05, 0.95, 9.28], [0.0, 6.7, 10.68], [2.7, 2.83, 10.68], [0.0, 1.91, 12.05], [2.7, 0.0, 12.05], [4.05, 4.77, 12.05], [1.35, 4.77, 12.05], [2.7, 2.86, 13.4], [0.0, 6.67, 13.4], [2.68, 5.72, 14.75], [5.36, 3.83, 14.72], [1.36, 0.96, 14.74], [4.06, 0.96, 14.73], [5.39, 6.66, 16.1], [2.76, 2.88, 16.1], [0.12, 2.09, 17.45], [2.76, 7.51, 17.47], [4.03, 4.77, 17.64], [1.35, 4.78, 17.46], [2.74, 2.77, 18.79], [0.04, 6.69, 18.78], [3.3, 6.39, 31.79], [5.14, 0.29, 31.68], [2.45, 1.05, 31.17], [1.64, 6.29, 31.18], [4.23, 1.12, 29.67], [3.43, 6.4, 29.46], [0.7, 7.18, 29.05], [2.6, 1.01, 28.85], [2.49, 7.28, 27.45], [4.39, 1.11, 27.27], [1.65, 1.89, 26.82], [0.85, 7.16, 26.64], [3.45, 2.0, 25.25], [2.65, 7.26, 25.07], [5.31, 0.41, 24.62], [1.82, 1.88, 24.44], [1.72, 0.52, 23.04], [3.62, 1.97, 22.86], [3.56, 6.56, 22.41], [0.08, 0.4, 22.25], [2.66, 2.87, 20.92], [1.83, 0.51, 20.68], [1.84, 5.09, 20.09], [3.71, 6.62, 20.1], [0.61, 2.58, 31.79], [2.44, 4.1, 31.68], [5.14, 4.86, 31.17], [4.34, 2.48, 31.18], [1.53, 4.94, 29.67], [0.74, 2.59, 29.46], [3.39, 3.37, 29.05], [5.29, 4.82, 28.85], [5.18, 3.47, 27.45], [1.69, 4.93, 27.27], [4.35, 5.7, 26.82], [3.55, 3.34, 26.64], [0.76, 5.81, 25.25], [5.35, 3.45, 25.07], [2.62, 4.23, 24.6], [4.52, 5.68, 24.43], [4.42, 4.33, 23.0], [0.92, 5.78, 22.85], [0.87, 2.77, 22.43], [2.79, 4.23, 22.19], [5.37, 6.67, 20.91], [4.56, 4.31, 20.54], [4.49, 1.25, 20.31], [1.02, 2.73, 20.12]], "relaxed_positions_A": [[5.38, 2.22, 6.61], [2.69, 7.33, 6.64], [4.05, 4.76, 6.84], [1.36, 4.76, 6.84], [2.7, 2.84, 7.98], [0.0, 6.69, 7.98], [2.7, 5.73, 9.45], [0.0, 3.8, 9.45], [1.35, 0.95, 9.28], [4.05, 0.95, 9.28], [0.0, 6.7, 10.68], [2.7, 2.83, 10.68], [0.0, 1.91, 12.05], [2.7, 0.0, 12.05], [4.05, 4.77, 12.05], [1.35, 4.77, 12.05], [2.7, 2.86, 13.4], [0.0, 6.67, 13.4], [2.69, 5.7, 14.75], [5.38, 3.82, 14.74], [1.36, 0.95, 14.74], [4.05, 0.95, 14.72], [5.41, 6.67, 16.09], [2.76, 2.82, 16.11], [0.18, 2.05, 17.46], [2.82, 7.49, 17.48], [4.12, 4.71, 17.53], [1.45, 4.82, 17.45], [2.77, 2.83, 18.8], [0.02, 6.62, 18.8], [3.26, 6.41, 31.84], [5.09, 0.3, 31.73], [2.4, 1.06, 31.22], [1.59, 6.31, 31.23], [4.18, 1.14, 29.72], [3.39, 6.41, 29.51], [0.65, 7.19, 29.1], [2.55, 1.03, 28.9], [2.44, 7.29, 27.5], [4.34, 1.13, 27.32], [1.6, 1.9, 26.87], [0.81, 7.17, 26.69], [3.41, 2.01, 25.3], [2.61, 7.28, 25.12], [5.27, 0.43, 24.66], [1.78, 1.9, 24.48], [1.69, 0.54, 23.08], [3.58, 2.01, 22.9], [3.54, 6.59, 22.46], [0.05, 0.43, 22.3], [2.64, 2.9, 20.94], [1.82, 0.56, 20.7], [1.81, 5.12, 20.14], [3.69, 6.66, 20.14], [0.56, 2.59, 31.84], [2.39, 4.12, 31.73], [5.1, 4.88, 31.22], [4.29, 2.5, 31.23], [1.49, 4.95, 29.72], [0.69, 2.6, 29.51], [3.35, 3.38, 29.1], [5.25, 4.84, 28.9], [5.13, 3.48, 27.5], [1.64, 4.94, 27.32], [4.3, 5.72, 26.87], [3.5, 3.36, 26.69], [0.71, 5.83, 25.3], [5.3, 3.47, 25.12], [2.58, 4.24, 24.65], [4.48, 5.7, 24.47], [4.39, 4.35, 23.05], [0.88, 5.82, 22.88], [0.84, 2.79, 22.46], [2.76, 4.26, 22.24], [5.34, 6.71, 20.93], [4.53, 4.37, 20.6], [4.48, 1.29, 20.32], [1.02, 2.76, 20.13]], "largest_force_eV_per_A": 0.025}, "run_times": ["structure search with the learned potential PET-MAD and D3 (78 atoms): 122 s on 16 vCPUs (AMD EPYC).", "r²SCAN+rVV10 relaxation of a slab in our DFT code, 7 runs (30 to 78 atoms): 38 to 368 s each on 16 vCPUs (Intel Xeon).", "r²SCAN+rVV10 single point of a slab in our DFT code, 7 runs (30 to 78 atoms): 25 to 165 s each on 16 vCPUs (Intel Xeon)."]}